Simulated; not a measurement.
{"step": "SiH2* → SiH* + H*", "face": "δ-Ni₂Si(100)", "about": "Part of a network of reactions for the thermal atomic layer deposition of Ni2Si on itself. The slab was cut from the crystal at rev-vdW-DF2's lattice (a = 5.016, b = 3.715, c = 7.040 Å), and is 6.9 Å thick, with its lowest 44% of atoms held and Ni outermost. In rev-vdW-DF2 it had the lowest surface energy, by only 1 to 3%, of 57 endings of 9 low-index faces that aren't polar, each in its smallest cell, at chemical potentials midway between those of the film's equilibria with its two neighbouring solids. In rev-vdW-DF2's tests of this slab with Cl, CO and an adatom, a finer k-mesh than the energies' moved an energy of adsorption by up to 0.007 eV (0.5%), a wider cell (where the site was the same) by 0.009 eV (0.7%), and more held layers by 0.07 eV (5.0%), where the percentages are of those energies' mean size. The film is taken to be this form of the crystal, though it may grow in another, or be amorphous.", "method": "Plane-wave PAW DFT in our DFT code. rev-vdW-DF2 made the structures and vibrations, from starts that learned potentials proposed, and r²SCAN+rVV10, optB88-vdW and RPBE are single points on those structures. optB88-vdW is close kin to rev-vdW-DF2, so their agreement shows little, and RPBE has no dispersion, so it binds large fragments too weakly. A star marks what is adsorbed. Each fragment is alone in its cell on a clean face, where a film that grows is crowded and rough. Energies are electronic, with no zero-point energy unless they say so. The slab is Ni48Si24, with its lowest 32 atoms held, in a cell of 1.05 nm² by 22.5 Å, with a dipole correction. Its k-mesh is 2×2 shifted for structures and 3×3 for energies, which are extrapolated from a Gaussian smearing of 0.2 eV. Each energy had a search for lower electronic states. rev-vdW-DF2's also tested for a magnet, and the other methods have spin only where it found one. Wavenumbers are with the slab held still, so by the reduced mass the stretch of a bond to one of its atoms is too low, by up to about half where that atom is much the lighter. Reactants and products are each at their lowest found, and apart, from runs that aren't among those timed here. Atoms count as bonded within 1.22 times the sum of their covalent radii plus 0.1 Å, and hollows of different stacking aren't told apart.", "search": "The learned potential PET-MAD began 18 scans and 40 guesses with the bonds half made, and refined the lowest, which it also tried at 24 other places. Another learned potential climbed from 32 copies of the lowest tops. DFT tried 3 of the lowest paths, and a lower one may exist. Moves between sites and conformers are taken to be faster than the step. One calculator jumped between all these structures, which is the likely cause of any warning on its trajectory's energy.", "known_errors": ["Against 15 barriers of small molecules on Ru, Rh, Ir and NiAl, derived from measurements (three are those of functionals that match molecular beams, one of them RPBE), the mean absolute error was 0.41 eV (46% of the mean size) in rev-vdW-DF2, 0.50 (55%) in r²SCAN+rVV10, 0.35 (39%) in optB88-vdW and 0.16 (18%) in RPBE. On average rev-vdW-DF2 put the 7 from the gas 0.56 eV (77%) too low, the 5 splittings on the surface 0.29 eV (31%) too low and the 3 recombinations 0.28 eV (22%) too high. In rev-vdW-DF2, 29 differences between them of over 0.2 eV (0.87 on average) were 58% off, and 86% had the right sign. So rev-vdW-DF2 missed our pass mark (0.2 eV and 25%, with differences under 50% off and 85% right in sign). RPBE met it. Trends between faces are barely tested. No measured case had a halogen, a precursor or a large ligand, or was on Mo or a silicide.", "A random 162 steps were searched again on PET-MAD alone, about three times as hard and from another seed. In rev-vdW-DF2 its top was over 0.1 eV lower (about 14% of a typical barrier) in 24, and that much higher in 11. Only 10 of the lower ones were converged saddles that lead to the products, and those were at most 0.5 eV lower.", "As a test of the program alone, VASP made r²SCAN+rVV10 single points on the same structures for 1099 steps of smaller fragments without spin. Its barriers differed from our DFT code's by a mean 0.004 eV (0.6% of their mean size), and by at most 0.03."], "outcome": "The top is a saddle that was converged on DFT's forces, with a negative curvature along its mode. DFT relaxations from its two sides gave the structures before and after it. Those could stop at 0.05 eV/Å, so either may be a shelf and no true minimum.", "top_above_the_reactants_eV": {"rev-vdW-DF2": 0.34, "r²SCAN+rVV10": 0.41, "optB88-vdW": 0.37, "RPBE": 0.3, "range": "0.11 eV, 31% of their mean size (0.07 eV without RPBE)"}, "reaction_energy_eV": {"rev-vdW-DF2": 0.03, "r²SCAN+rVV10": 0.02, "optB88-vdW": 0.06, "RPBE": -0.06, "range": "0.12 eV, of values near zero (0.04 eV without RPBE)", "signs": "differ, but only by RPBE's"}, "rates": {"about": "By transition-state theory, at kT/h over the highest in free energy of the top and the two sides, with no tunnelling, diffusion or count of equivalent paths. Where two fragments meet, a constant is per site, and is to be multiplied by both coverages. The adsorbate's atoms vibrate harmonically on a rigid slab, with imaginary modes and those under 50 cm⁻¹ raised to that, which understates the entropy of what is loosely bound.", "°C": [200, 300, 400], "forward": {"rev-vdW-DF2_zero_point_change_to_the_top_eV": -0.08, "rev-vdW-DF2_prefactor_over_the_top_at_300_°C_per_s": "1.2e+13", "log10_rate_constant_per_s": {"rev-vdW-DF2": [10.3, 10.8, 11.2], "r²SCAN+rVV10": [9.5, 10.2, 10.7], "optB88-vdW": [9.9, 10.5, 10.9], "RPBE": [10.7, 11.1, 11.5], "range": [1.2, 0.9, 0.8], "range_without_RPBE": [0.8, 0.6, 0.5]}}, "backward": {"rev-vdW-DF2_zero_point_change_to_the_top_eV": -0.05, "rev-vdW-DF2_prefactor_over_the_top_at_300_°C_per_s": "1.1e+13", "log10_rate_constant_per_s": {"rev-vdW-DF2": [10.3, 10.8, 11.2], "r²SCAN+rVV10": [9.4, 10.1, 10.6], "optB88-vdW": [10.2, 10.7, 11.1], "RPBE": [9.7, 10.3, 10.8], "range": [0.9, 0.7, 0.6], "range_without_RPBE": [0.9, 0.7, 0.6]}}}, "in_rev-vdW-DF2": {"apart": {"SiH2*": "Si to 3 Ni and 2 Si; H to 1 Ni", "H*": "H to 2 Ni", "SiH*": "Si to 4 Ni and 3 Si"}, "along_the_path": {"before": {"eV_against_the_top_on_the_structures_mesh": -0.08, "parting_Si1–H3_Å": 1.74, "bonded": "Si to 3 Ni and 1 Si; H to 1 Ni (×2)"}, "top": {"eV_against_the_top_on_the_structures_mesh": 0.0, "parting_Si1–H3_Å": 2.3, "bonded": "Si to 4 Ni and 1 Si; H to 1 Ni (×2)"}, "after": {"eV_against_the_top_on_the_structures_mesh": -0.12, "parting_Si1–H3_Å": 3.03, "bonded": "Si to 4 Ni and 1 Si; H to 1 Ni; H to 1 Ni and 1 Si"}}, "at_the_top": {"bonds_to_the_slab_Å": {"Si1–Ni(s)": [2.25, 2.32, 2.59, 2.79], "Si1–Si(s)": [2.42], "H2–Ni(s)": [1.59], "H3–Ni(s)": [1.5]}, "own_bonds_Å": {"Si1–H2": 1.71}, "bader_charge_e": 0.05, "bader_charges_e": {"Si1": 0.62, "H2": -0.42, "H3": -0.16}, "work_function_eV": {"clean": 4.95, "with_it": 4.97}, "d_band_centre_of_the_bonded_atoms_when_clean_eV": -1.48, "largest_move_of_a_slab_atom_Å": 0.76, "wavenumbers_cm-1": "375i 142 233 269 342 426 954 1477 1844", "structure_Å": "Si1 0.00 0.00 1.02; H2 -1.63 0.08 1.52; H3 -0.32 -2.26 1.28; Si(s) 0.16 0.30 -1.38; Ni(s) 2.18 -0.05 -0.39; Ni(s) -0.28 2.33 -0.48; Ni(s) -2.04 0.54 0.05; Ni(s) 0.54 -1.97 0.08"}}, "notes_on_the_results": {"doubts": ["The top moves an atom of the slab by 0.76 Å, so it doesn't simply lie on the face as that was cut."]}, "run_times": ["a search for a fragment's poses with the learned potential PET-MAD (75 atoms): 147 s on 16 vCPUs (AMD EPYC).", "a search for a step's saddles with the learned potential PET-MAD (75 atoms): 417 s on 16 vCPUs (AMD EPYC).", "rev-vdW-DF2 search for a saddle and its ends in our DFT code, with the learned potential PET-MAD choosing the steps (75 atoms): 765 s on 16 vCPUs (AMD EPYC).", "rev-vdW-DF2 relaxation of a slab in our DFT code (72 atoms): 23 s on 16 vCPUs (AMD EPYC).", "rev-vdW-DF2 single point on a slab in our DFT code, with a search for lower electronic states, 3 runs (72 to 75 atoms): 21 to 322 s each on 16 vCPUs (AMD EPYC).", "r²SCAN+rVV10 single point on a slab in our DFT code, with a search for lower electronic states, 2 runs (72 to 75 atoms): 89 to 150 s each on 16 vCPUs (AMD EPYC).", "optB88-vdW single point on a slab in our DFT code, with a search for lower electronic states, 2 runs (72 to 75 atoms): 32 to 41 s each on 16 vCPUs (AMD EPYC).", "RPBE single point on a slab in our DFT code, with a search for lower electronic states, 2 runs (72 to 75 atoms): 26 to 40 s each on 16 vCPUs (AMD EPYC).", "searches for saddles and their ends with a learned potential, and not DFT (75 atoms): 22 s on one shared H100.", "rev-vdW-DF2 force constants of an adsorbate by finite differences in our DFT code (75 atoms): 209 s on 16 vCPUs (AMD EPYC)."]}